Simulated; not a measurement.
{"series": "Selective deposition: each precursor on Si(100)-(2×1), with one NH₂ and one H on each dimer, and every NH₂ on the same side of the row", "what_changes": "the precursor", "about": "These values are gathered from the members' own records, and the series may have further members that aren't given here. A pair of members is compared in the methods that have both. The methods disagree on it if two put it in opposite orders, each by more than any stated margin, and it's otherwise too close to tell if one is within that margin. Signs are counted likewise. A percentage is null where the mean size is within the margin. Agreement between methods doesn't show that they're right.", "quantities": [{"quantity": "the whole molecule's adsorption energy, in eV", "methods_and_checks": ["Plane-wave PAW DFT on slabs in the DFT code. Learned potentials proposed the structures, r²SCAN+rVV10 converged them, and any other method is a single point on those. Energies have no zero-point terms. The fastest of the searched reactions is taken for each member, by transition-state theory at 250 °C and 10 Pa, so its sort can change along the series. No rate can exceed the gas's collisions with a site. A star marks what is bound to the surface, and an amorphous face is one small patch, whose sites may not be typical. A product can fall back until its by-product leaves, or until a further step uses it up, which is assumed to take a second. An H atom that splits off an arriving molecule on a metal is assumed not to return. This method's transition states missed our check against measurements: r²SCAN+rVV10 put 18 of 19, mostly of small molecules on silicon and metals, lower against the gas than experiments do, and was off by 0.38 eV on average (76% of their mean size, or 3.7 decades in a rate at 250 °C), and rev-vdW-DF2 by 0.30 eV (59%). A second check judged r²SCAN+rVV10's mean errors by pass marks that we fixed beforehand. Its measurements are mostly of small molecules, and its desorptions mostly of weakly bound ones, near 200 K. The 55 free-energy barriers to desorption from metals were 22% off, mostly too high, which passes, but is no better than guessing one value for all (rev-vdW-DF2 was 30% off, mostly too low, and misses). Without Au and Ag r²SCAN+rVV10's error is 32%, which would miss. The 31 on bare oxides and graphite were 18% off, which passes (rev-vdW-DF2 was 29% off, and misses). The 20 prefactors of desorption were 1.5 decades off, mostly too high, which only just passes, but is no better than guessing one value for all. The 16 free-energy barriers to a first reaction on metals were 26% off, mostly too low, which misses (rev-vdW-DF2 was 26% off, mostly too low, and misses). The 14 free-energy barriers to a layer's decomposition on metals were 51% off, mostly too high, which misses, and is no better than guessing one value for all (rev-vdW-DF2 was 50% off, and misses). The worst was four times too high, in a perfect layer that left its fragments no free site, and 3 more layers gave no value. The 10 chances that a precursor reacts at a collision were 4.2 decades off, too high in 8, which misses, and is no better than guessing one value for all (rev-vdW-DF2 was 4.0 decades off, too high in 8, and misses). About half of those references are our estimates from the dose that saturates a face, whereas the calculation is for its best site. The 12 chances that H₂ or CH₄ reacts at a collision with a metal were 1.6 decades off, too high in 12, which passes (rev-vdW-DF2 was 1.0 decades off, too high in 10, and passes). The 43 full layers' densities were 27% off, which misses. On metals the outcome was right for 42 of 43 molecules that react on heating, and 18 of 27 that leave whole, which misses. Another 5 of its slowest cases hadn't ended. No rate was checked for a precursor of Mo, Ru or Hf, on a native oxide, or for any precursor on a layer. These are calculated steps on ideal slabs, and no forecast of whether or where a film grows, even where the methods agree. A rule that we built on such steps called 22 of 50 published cases of selective deposition rightly (44%), where always saying “no selectivity” gets 25."], "members": [{"member": "Hf(MeCp)₂Me(OMe) [methoxo(methyl)bis(methylcyclopentadienyl)hafnium]", "note": "The bound molecule comes within 2.5 Å of its periodic image, so its energy includes that contact.", "r²SCAN+rVV10": -0.83, "rev-vdW-DF2": -0.76, "optB88-vdW": -1.02, "HSE06-D3(BJ)": -0.91, "ωB97M-V": -0.93}, {"member": "Hf(NEtMe)₄ [tetrakis(ethylmethylamido)hafnium]", "note": "The bound molecule comes within 3.0 Å of its periodic image, so its energy includes that contact.", "r²SCAN+rVV10": -0.98, "rev-vdW-DF2": -0.85, "optB88-vdW": -1.21, "HSE06-D3(BJ)": -1.04, "ωB97M-V": -1.12}, {"member": "HfCl₄ [hafnium tetrachloride]", "r²SCAN+rVV10": -1.83, "rev-vdW-DF2": -1.6, "optB88-vdW": -1.76, "HSE06-D3(BJ)": -2.0, "ωB97M-V": -2.06}, {"member": "HfCp(NMe₂)₃ [(cyclopentadienyl)tris(dimethylamido)hafnium]", "r²SCAN+rVV10": -0.77, "rev-vdW-DF2": -0.66, "optB88-vdW": -0.92, "HSE06-D3(BJ)": -0.82, "ωB97M-V": -0.87}, {"member": "Mo(CO)₆ [hexacarbonylmolybdenum]", "r²SCAN+rVV10": -0.49, "rev-vdW-DF2": -0.41, "optB88-vdW": -0.62, "HSE06-D3(BJ)": -0.6, "ωB97M-V": -0.59}, {"member": "MoOCl₄ [tetrachlorooxomolybdenum]", "note": "In r²SCAN+rVV10 the bound molecule closes the slab's gap, so part of an electron has probably moved between them, and the binding may depend more than usual on the cell and the functional. D3's coefficients for Mo switch near these structures, by a step of about 0.09 eV for each such atom, so HSE06-D3(BJ)'s values are less sure.", "r²SCAN+rVV10": -1.51, "rev-vdW-DF2": -1.32, "optB88-vdW": -1.51, "HSE06-D3(BJ)": -1.72}, {"member": "MoO₂Cl₂ [dichlorodioxomolybdenum]", "note": "D3's coefficients for Mo switch near these structures, by a step of about 0.11 eV for each such atom, so HSE06-D3(BJ)'s values are less sure.", "r²SCAN+rVV10": -1.23, "rev-vdW-DF2": -1.08, "optB88-vdW": -1.22, "HSE06-D3(BJ)": -1.35, "ωB97M-V": -1.29}, {"member": "Ru(dmbd)(CO)₃ [tricarbonyl(2,3-dimethylbutadiene)ruthenium]", "note": "D3's coefficients for Ru switch near these structures, by a step of about 0.09 eV for each such atom, so HSE06-D3(BJ)'s values are less sure.", "r²SCAN+rVV10": -0.62, "rev-vdW-DF2": -0.56, "optB88-vdW": -0.77, "HSE06-D3(BJ)": -0.68, "ωB97M-V": -0.66}, {"member": "Ru(tmm)(CO)₃ [tricarbonyl(trimethylenemethane)ruthenium]", "r²SCAN+rVV10": -0.5, "rev-vdW-DF2": -0.47, "optB88-vdW": -0.63, "HSE06-D3(BJ)": -0.58, "ωB97M-V": -0.54}, {"member": "RuCp₂ [bis(cyclopentadienyl)ruthenium]", "r²SCAN+rVV10": -0.69, "rev-vdW-DF2": -0.61, "optB88-vdW": -0.78, "HSE06-D3(BJ)": -0.72, "ωB97M-V": -0.75}, {"member": "RuO₄ [ruthenium tetroxide]", "note": "In r²SCAN+rVV10 both the bound molecule and the face have gained spin, so an electron has probably moved between them, and the binding includes that. The search for poses also met a reacted state (RuO₄ → Ru* + O* + O* + O* + O*) at about -8.2 eV in r²SCAN+rVV10, below the bound molecule and every product on the surface that is given. No path to it is given, so the molecule may be held more firmly than these values and rates suggest. D3's coefficients for Ru switch near these structures, by a step of about 0.11 eV for each such atom, so HSE06-D3(BJ)'s values are less sure.", "r²SCAN+rVV10": -0.7, "rev-vdW-DF2": -0.67, "optB88-vdW": -0.8, "HSE06-D3(BJ)": -0.63}]}, {"quantity": "the energy of the fastest reaction's top, from the reactants, in eV", "methods_and_checks": ["Plane-wave PAW DFT on slabs in the DFT code. Learned potentials proposed the structures, r²SCAN+rVV10 converged them, and any other method is a single point on those. Energies have no zero-point terms. The fastest of the searched reactions is taken for each member, by transition-state theory at 250 °C and 10 Pa, so its sort can change along the series. No rate can exceed the gas's collisions with a site. A star marks what is bound to the surface, and an amorphous face is one small patch, whose sites may not be typical. A product can fall back until its by-product leaves, or until a further step uses it up, which is assumed to take a second. An H atom that splits off an arriving molecule on a metal is assumed not to return. This method's transition states missed our check against measurements: r²SCAN+rVV10 put 18 of 19, mostly of small molecules on silicon and metals, lower against the gas than experiments do, and was off by 0.38 eV on average (76% of their mean size, or 3.7 decades in a rate at 250 °C), and rev-vdW-DF2 by 0.30 eV (59%). A second check judged r²SCAN+rVV10's mean errors by pass marks that we fixed beforehand. Its measurements are mostly of small molecules, and its desorptions mostly of weakly bound ones, near 200 K. The 55 free-energy barriers to desorption from metals were 22% off, mostly too high, which passes, but is no better than guessing one value for all (rev-vdW-DF2 was 30% off, mostly too low, and misses). Without Au and Ag r²SCAN+rVV10's error is 32%, which would miss. The 31 on bare oxides and graphite were 18% off, which passes (rev-vdW-DF2 was 29% off, and misses). The 20 prefactors of desorption were 1.5 decades off, mostly too high, which only just passes, but is no better than guessing one value for all. The 16 free-energy barriers to a first reaction on metals were 26% off, mostly too low, which misses (rev-vdW-DF2 was 26% off, mostly too low, and misses). The 14 free-energy barriers to a layer's decomposition on metals were 51% off, mostly too high, which misses, and is no better than guessing one value for all (rev-vdW-DF2 was 50% off, and misses). The worst was four times too high, in a perfect layer that left its fragments no free site, and 3 more layers gave no value. The 10 chances that a precursor reacts at a collision were 4.2 decades off, too high in 8, which misses, and is no better than guessing one value for all (rev-vdW-DF2 was 4.0 decades off, too high in 8, and misses). About half of those references are our estimates from the dose that saturates a face, whereas the calculation is for its best site. The 12 chances that H₂ or CH₄ reacts at a collision with a metal were 1.6 decades off, too high in 12, which passes (rev-vdW-DF2 was 1.0 decades off, too high in 10, and passes). The 43 full layers' densities were 27% off, which misses. On metals the outcome was right for 42 of 43 molecules that react on heating, and 18 of 27 that leave whole, which misses. Another 5 of its slowest cases hadn't ended. No rate was checked for a precursor of Mo, Ru or Hf, on a native oxide, or for any precursor on a layer. These are calculated steps on ideal slabs, and no forecast of whether or where a film grows, even where the methods agree. A rule that we built on such steps called 22 of 50 published cases of selective deposition rightly (44%), where always saying “no selectivity” gets 25."], "members": [{"member": "Hf(MeCp)₂Me(OMe) [methoxo(methyl)bis(methylcyclopentadienyl)hafnium]", "note": "N–H* + Hf(MeCp)₂Me(OMe) → N–Hf(MeCp)₂(OMe)* + CH₄. The bound molecule comes within 2.5 Å of its periodic image, so its energy includes that contact.", "r²SCAN+rVV10": 0.28, "rev-vdW-DF2": 0.34, "optB88-vdW": 0.1, "HSE06-D3(BJ)": 0.21, "ωB97M-V": 0.29}, {"member": "Hf(NEtMe)₄ [tetrakis(ethylmethylamido)hafnium]", "note": "N–H* + Hf(NEtMe)₄ → N–Hf(NEtMe)₃* + HNEtMe. The bound molecule comes within 3.0 Å of its periodic image, so its energy includes that contact.", "r²SCAN+rVV10": -0.65, "rev-vdW-DF2": -0.53, "optB88-vdW": -0.86, "HSE06-D3(BJ)": -0.72, "ωB97M-V": -0.71}, {"member": "HfCl₄ [hafnium tetrachloride]", "note": "N–H* + HfCl₄ → N–HfCl₃* + HCl. Its saddle is very loose, or another motion's. In r²SCAN+rVV10 its products lie 0.34 eV above that top, which can matter more to its rate.", "r²SCAN+rVV10": -0.36, "rev-vdW-DF2": -0.27, "optB88-vdW": -0.42, "HSE06-D3(BJ)": -0.59, "ωB97M-V": -0.52}, {"member": "HfCp(NMe₂)₃ [(cyclopentadienyl)tris(dimethylamido)hafnium]", "note": "N–H* + HfCp(NMe₂)₃ → N–Hf(C₅H₅)(NMe₂)₂* + HNMe₂.", "r²SCAN+rVV10": -0.24, "rev-vdW-DF2": -0.11, "optB88-vdW": -0.34, "HSE06-D3(BJ)": -0.26, "ωB97M-V": -0.27}, {"member": "Mo(CO)₆ [hexacarbonylmolybdenum]", "note": "Mo(CO)₆ → Mo(CO)₅* + CO.", "r²SCAN+rVV10": 0.86, "rev-vdW-DF2": 0.89, "optB88-vdW": 0.7, "HSE06-D3(BJ)": 0.81, "ωB97M-V": 0.89}, {"member": "MoOCl₄ [tetrachlorooxomolybdenum]", "note": "MoOCl₄ → MoCl₄* + O*. In r²SCAN+rVV10 the bound molecule closes the slab's gap, so part of an electron has probably moved between them, and the binding may depend more than usual on the cell and the functional. D3's coefficients for Mo switch near these structures, by a step of about 0.09 eV for each such atom, so HSE06-D3(BJ)'s values are less sure.", "r²SCAN+rVV10": -0.57, "rev-vdW-DF2": -0.36, "optB88-vdW": -0.57, "HSE06-D3(BJ)": -0.84}, {"member": "MoO₂Cl₂ [dichlorodioxomolybdenum]", "note": "MoO₂Cl₂ → MoOCl₂* + O*. Its top is the highest structure on the lowest way through all that DFT's search calculated, and may be no true saddle. D3's coefficients for Mo switch near these structures, by a step of about 0.11 eV for each such atom, so HSE06-D3(BJ)'s values are less sure.", "r²SCAN+rVV10": -0.71, "rev-vdW-DF2": -0.63, "optB88-vdW": -0.74, "HSE06-D3(BJ)": -0.76}, {"member": "Ru(dmbd)(CO)₃ [tricarbonyl(2,3-dimethylbutadiene)ruthenium]", "note": "Ru(dmbd)(CO)₃ → Ru(dmbd)(CO)₂* + CO. Another reaction is quicker, but mostly turns back (N–H* + Ru(dmbd)(CO)₃ → N–Ru(CO)₃(dmbd·H)*). D3's coefficients for Ru switch near these structures, by a step of about 0.09 eV for each such atom, so HSE06-D3(BJ)'s values are less sure.", "r²SCAN+rVV10": 1.02, "rev-vdW-DF2": 1.05, "optB88-vdW": 0.77, "HSE06-D3(BJ)": 0.99, "ωB97M-V": 0.93}, {"member": "Ru(tmm)(CO)₃ [tricarbonyl(trimethylenemethane)ruthenium]", "note": "Ru(tmm)(CO)₃ → Ru(tmm)(CO)₂* + CO. Another reaction is quicker, but mostly turns back (N–H* + Ru(tmm)(CO)₃ → N–Ru(CO)₃(tmm·H)*).", "r²SCAN+rVV10": 1.21, "rev-vdW-DF2": 1.21, "optB88-vdW": 0.99, "HSE06-D3(BJ)": 1.2, "ωB97M-V": 1.13}, {"member": "RuCp₂ [bis(cyclopentadienyl)ruthenium]", "note": "N–H* + RuCp₂ → N–Ru(C₅H₅)* + CpH. A stretch of its way has no located saddle, and a higher one may lie there. Its rate, and any one energy for its whole equation, let the by-product leave as the product takes its settled form, which has more bonds to the face. No barrier to that was searched for, so the rate is an upper limit.", "r²SCAN+rVV10": 1.63, "rev-vdW-DF2": 1.57, "optB88-vdW": 1.38, "HSE06-D3(BJ)": 1.77, "ωB97M-V": 2.06}, {"member": "RuO₄ [ruthenium tetroxide]", "note": "Si–H* + RuO₄ → Si–(RuO₄·H)*. Another proposed path, which might be lower, came to nothing in DFT. In r²SCAN+rVV10 both the bound molecule and the face have gained spin, so an electron has probably moved between them, and the binding includes that. The search for poses also met a reacted state (RuO₄ → Ru* + O* + O* + O* + O*) at about -8.2 eV in r²SCAN+rVV10, below the bound molecule and every product on the surface that is given. No path to it is given, so the molecule may be held more firmly than these values and rates suggest. D3's coefficients for Ru switch near these structures, by a step of about 0.11 eV for each such atom, so HSE06-D3(BJ)'s values are less sure.", "r²SCAN+rVV10": -0.57, "rev-vdW-DF2": -0.59, "optB88-vdW": -0.7, "HSE06-D3(BJ)": -0.49}]}, {"quantity": "the fastest reaction's barrier from the bound molecule, in eV", "methods_and_checks": ["Plane-wave PAW DFT on slabs in the DFT code. Learned potentials proposed the structures, r²SCAN+rVV10 converged them, and any other method is a single point on those. Energies have no zero-point terms. The fastest of the searched reactions is taken for each member, by transition-state theory at 250 °C and 10 Pa, so its sort can change along the series. No rate can exceed the gas's collisions with a site. A star marks what is bound to the surface, and an amorphous face is one small patch, whose sites may not be typical. A product can fall back until its by-product leaves, or until a further step uses it up, which is assumed to take a second. An H atom that splits off an arriving molecule on a metal is assumed not to return. This method's transition states missed our check against measurements: r²SCAN+rVV10 put 18 of 19, mostly of small molecules on silicon and metals, lower against the gas than experiments do, and was off by 0.38 eV on average (76% of their mean size, or 3.7 decades in a rate at 250 °C), and rev-vdW-DF2 by 0.30 eV (59%). A second check judged r²SCAN+rVV10's mean errors by pass marks that we fixed beforehand. Its measurements are mostly of small molecules, and its desorptions mostly of weakly bound ones, near 200 K. The 55 free-energy barriers to desorption from metals were 22% off, mostly too high, which passes, but is no better than guessing one value for all (rev-vdW-DF2 was 30% off, mostly too low, and misses). Without Au and Ag r²SCAN+rVV10's error is 32%, which would miss. The 31 on bare oxides and graphite were 18% off, which passes (rev-vdW-DF2 was 29% off, and misses). The 20 prefactors of desorption were 1.5 decades off, mostly too high, which only just passes, but is no better than guessing one value for all. The 16 free-energy barriers to a first reaction on metals were 26% off, mostly too low, which misses (rev-vdW-DF2 was 26% off, mostly too low, and misses). The 14 free-energy barriers to a layer's decomposition on metals were 51% off, mostly too high, which misses, and is no better than guessing one value for all (rev-vdW-DF2 was 50% off, and misses). The worst was four times too high, in a perfect layer that left its fragments no free site, and 3 more layers gave no value. The 10 chances that a precursor reacts at a collision were 4.2 decades off, too high in 8, which misses, and is no better than guessing one value for all (rev-vdW-DF2 was 4.0 decades off, too high in 8, and misses). About half of those references are our estimates from the dose that saturates a face, whereas the calculation is for its best site. The 12 chances that H₂ or CH₄ reacts at a collision with a metal were 1.6 decades off, too high in 12, which passes (rev-vdW-DF2 was 1.0 decades off, too high in 10, and passes). The 43 full layers' densities were 27% off, which misses. On metals the outcome was right for 42 of 43 molecules that react on heating, and 18 of 27 that leave whole, which misses. Another 5 of its slowest cases hadn't ended. No rate was checked for a precursor of Mo, Ru or Hf, on a native oxide, or for any precursor on a layer. These are calculated steps on ideal slabs, and no forecast of whether or where a film grows, even where the methods agree. A rule that we built on such steps called 22 of 50 published cases of selective deposition rightly (44%), where always saying “no selectivity” gets 25."], "members": [{"member": "Hf(MeCp)₂Me(OMe) [methoxo(methyl)bis(methylcyclopentadienyl)hafnium]", "note": "N–H* + Hf(MeCp)₂Me(OMe) → N–Hf(MeCp)₂(OMe)* + CH₄. The bound molecule comes within 2.5 Å of its periodic image, so its energy includes that contact.", "r²SCAN+rVV10": 1.11, "rev-vdW-DF2": 1.1, "optB88-vdW": 1.12, "HSE06-D3(BJ)": 1.12, "ωB97M-V": 1.22}, {"member": "Hf(NEtMe)₄ [tetrakis(ethylmethylamido)hafnium]", "note": "N–H* + Hf(NEtMe)₄ → N–Hf(NEtMe)₃* + HNEtMe. The bound molecule comes within 3.0 Å of its periodic image, so its energy includes that contact.", "r²SCAN+rVV10": 0.33, "rev-vdW-DF2": 0.32, "optB88-vdW": 0.34, "HSE06-D3(BJ)": 0.32, "ωB97M-V": 0.41}, {"member": "HfCl₄ [hafnium tetrachloride]", "note": "N–H* + HfCl₄ → N–HfCl₃* + HCl. Its saddle is very loose, or another motion's. In r²SCAN+rVV10 its products lie 0.34 eV above that top, which can matter more to its rate.", "r²SCAN+rVV10": 1.47, "rev-vdW-DF2": 1.33, "optB88-vdW": 1.35, "HSE06-D3(BJ)": 1.42, "ωB97M-V": 1.54}, {"member": "HfCp(NMe₂)₃ [(cyclopentadienyl)tris(dimethylamido)hafnium]", "note": "N–H* + HfCp(NMe₂)₃ → N–Hf(C₅H₅)(NMe₂)₂* + HNMe₂.", "r²SCAN+rVV10": 0.53, "rev-vdW-DF2": 0.55, "optB88-vdW": 0.58, "HSE06-D3(BJ)": 0.56, "ωB97M-V": 0.6}, {"member": "Mo(CO)₆ [hexacarbonylmolybdenum]", "note": "Mo(CO)₆ → Mo(CO)₅* + CO.", "r²SCAN+rVV10": 1.35, "rev-vdW-DF2": 1.3, "optB88-vdW": 1.32, "HSE06-D3(BJ)": 1.4, "ωB97M-V": 1.47}, {"member": "MoOCl₄ [tetrachlorooxomolybdenum]", "note": "MoOCl₄ → MoCl₄* + O*. In r²SCAN+rVV10 the bound molecule closes the slab's gap, so part of an electron has probably moved between them, and the binding may depend more than usual on the cell and the functional. D3's coefficients for Mo switch near these structures, by a step of about 0.09 eV for each such atom, so HSE06-D3(BJ)'s values are less sure.", "r²SCAN+rVV10": 0.94, "rev-vdW-DF2": 0.96, "optB88-vdW": 0.94, "HSE06-D3(BJ)": 0.88}, {"member": "MoO₂Cl₂ [dichlorodioxomolybdenum]", "note": "MoO₂Cl₂ → MoOCl₂* + O*. Its top is the highest structure on the lowest way through all that DFT's search calculated, and may be no true saddle. D3's coefficients for Mo switch near these structures, by a step of about 0.11 eV for each such atom, so HSE06-D3(BJ)'s values are less sure.", "r²SCAN+rVV10": 0.51, "rev-vdW-DF2": 0.45, "optB88-vdW": 0.48, "HSE06-D3(BJ)": 0.59}, {"member": "Ru(dmbd)(CO)₃ [tricarbonyl(2,3-dimethylbutadiene)ruthenium]", "note": "Ru(dmbd)(CO)₃ → Ru(dmbd)(CO)₂* + CO. Another reaction is quicker, but mostly turns back (N–H* + Ru(dmbd)(CO)₃ → N–Ru(CO)₃(dmbd·H)*). D3's coefficients for Ru switch near these structures, by a step of about 0.09 eV for each such atom, so HSE06-D3(BJ)'s values are less sure.", "r²SCAN+rVV10": 1.64, "rev-vdW-DF2": 1.61, "optB88-vdW": 1.54, "HSE06-D3(BJ)": 1.67, "ωB97M-V": 1.59}, {"member": "Ru(tmm)(CO)₃ [tricarbonyl(trimethylenemethane)ruthenium]", "note": "Ru(tmm)(CO)₃ → Ru(tmm)(CO)₂* + CO. Another reaction is quicker, but mostly turns back (N–H* + Ru(tmm)(CO)₃ → N–Ru(CO)₃(tmm·H)*).", "r²SCAN+rVV10": 1.71, "rev-vdW-DF2": 1.68, "optB88-vdW": 1.62, "HSE06-D3(BJ)": 1.78, "ωB97M-V": 1.66}, {"member": "RuCp₂ [bis(cyclopentadienyl)ruthenium]", "note": "N–H* + RuCp₂ → N–Ru(C₅H₅)* + CpH. A stretch of its way has no located saddle, and a higher one may lie there. Its rate, and any one energy for its whole equation, let the by-product leave as the product takes its settled form, which has more bonds to the face. No barrier to that was searched for, so the rate is an upper limit.", "r²SCAN+rVV10": 2.32, "rev-vdW-DF2": 2.19, "optB88-vdW": 2.15, "HSE06-D3(BJ)": 2.49, "ωB97M-V": 2.81}, {"member": "RuO₄ [ruthenium tetroxide]", "note": "Si–H* + RuO₄ → Si–(RuO₄·H)*. Another proposed path, which might be lower, came to nothing in DFT. In r²SCAN+rVV10 both the bound molecule and the face have gained spin, so an electron has probably moved between them, and the binding includes that. The search for poses also met a reacted state (RuO₄ → Ru* + O* + O* + O* + O*) at about -8.2 eV in r²SCAN+rVV10, below the bound molecule and every product on the surface that is given. No path to it is given, so the molecule may be held more firmly than these values and rates suggest. D3's coefficients for Ru switch near these structures, by a step of about 0.11 eV for each such atom, so HSE06-D3(BJ)'s values are less sure.", "r²SCAN+rVV10": 0.13, "rev-vdW-DF2": 0.08, "optB88-vdW": 0.1, "HSE06-D3(BJ)": 0.14}], "agreement": {"margin": 0.03, "all methods": {"on_each_member's_sign": {"agree": 11, "disagree": 0}, "on_each_pair's_order": {"agree": 53, "disagree": 0, "too_close_to_tell": 2}}, "rev-vdW-DF2 against r²SCAN+rVV10": {"on_each_member's_sign": {"agree": 11, "disagree": 0}, "on_each_pair's_order": {"agree": 53, "disagree": 0, "too_close_to_tell": 2}, "mean_difference": -0.0427, "mean_absolute_difference_as_percent_of_the_mean_size": 4.6, "mean_absolute_difference_in_changes_between_members_as_percent_of_their_mean_size": 7.4}, "optB88-vdW against r²SCAN+rVV10": {"on_each_member's_sign": {"agree": 11, "disagree": 0}, "on_each_pair's_order": {"agree": 53, "disagree": 0, "too_close_to_tell": 2}, "mean_difference": -0.0455, "mean_absolute_difference_as_percent_of_the_mean_size": 5.3, "mean_absolute_difference_in_changes_between_members_as_percent_of_their_mean_size": 9.6}, "HSE06-D3(BJ) against r²SCAN+rVV10": {"on_each_member's_sign": {"agree": 11, "disagree": 0}, "on_each_pair's_order": {"agree": 53, "disagree": 0, "too_close_to_tell": 2}, "mean_difference": 0.03, "mean_absolute_difference_as_percent_of_the_mean_size": 4.7, "mean_absolute_difference_in_changes_between_members_as_percent_of_their_mean_size": 9.1}, "ωB97M-V against r²SCAN+rVV10": {"on_each_member's_sign": {"agree": 8, "disagree": 0}, "on_each_pair's_order": {"agree": 28, "disagree": 0}, "mean_difference": 0.105, "mean_absolute_difference_as_percent_of_the_mean_size": 9.9, "mean_absolute_difference_in_changes_between_members_as_percent_of_their_mean_size": 22.1}}}, {"quantity": "the fastest reaction's effective free-energy barrier G at 250 °C and 10 Pa, in eV, such that its rate for a site is (kT/h) exp(−G/kT)", "methods_and_checks": ["Plane-wave PAW DFT on slabs in the DFT code. Learned potentials proposed the structures, r²SCAN+rVV10 converged them, and any other method is a single point on those. Energies have no zero-point terms. The fastest of the searched reactions is taken for each member, by transition-state theory at 250 °C and 10 Pa, so its sort can change along the series. No rate can exceed the gas's collisions with a site. A star marks what is bound to the surface, and an amorphous face is one small patch, whose sites may not be typical. A product can fall back until its by-product leaves, or until a further step uses it up, which is assumed to take a second. An H atom that splits off an arriving molecule on a metal is assumed not to return. This method's transition states missed our check against measurements: r²SCAN+rVV10 put 18 of 19, mostly of small molecules on silicon and metals, lower against the gas than experiments do, and was off by 0.38 eV on average (76% of their mean size, or 3.7 decades in a rate at 250 °C), and rev-vdW-DF2 by 0.30 eV (59%). A second check judged r²SCAN+rVV10's mean errors by pass marks that we fixed beforehand. Its measurements are mostly of small molecules, and its desorptions mostly of weakly bound ones, near 200 K. The 55 free-energy barriers to desorption from metals were 22% off, mostly too high, which passes, but is no better than guessing one value for all (rev-vdW-DF2 was 30% off, mostly too low, and misses). Without Au and Ag r²SCAN+rVV10's error is 32%, which would miss. The 31 on bare oxides and graphite were 18% off, which passes (rev-vdW-DF2 was 29% off, and misses). The 20 prefactors of desorption were 1.5 decades off, mostly too high, which only just passes, but is no better than guessing one value for all. The 16 free-energy barriers to a first reaction on metals were 26% off, mostly too low, which misses (rev-vdW-DF2 was 26% off, mostly too low, and misses). The 14 free-energy barriers to a layer's decomposition on metals were 51% off, mostly too high, which misses, and is no better than guessing one value for all (rev-vdW-DF2 was 50% off, and misses). The worst was four times too high, in a perfect layer that left its fragments no free site, and 3 more layers gave no value. The 10 chances that a precursor reacts at a collision were 4.2 decades off, too high in 8, which misses, and is no better than guessing one value for all (rev-vdW-DF2 was 4.0 decades off, too high in 8, and misses). About half of those references are our estimates from the dose that saturates a face, whereas the calculation is for its best site. The 12 chances that H₂ or CH₄ reacts at a collision with a metal were 1.6 decades off, too high in 12, which passes (rev-vdW-DF2 was 1.0 decades off, too high in 10, and passes). The 43 full layers' densities were 27% off, which misses. On metals the outcome was right for 42 of 43 molecules that react on heating, and 18 of 27 that leave whole, which misses. Another 5 of its slowest cases hadn't ended. No rate was checked for a precursor of Mo, Ru or Hf, on a native oxide, or for any precursor on a layer. These are calculated steps on ideal slabs, and no forecast of whether or where a film grows, even where the methods agree. A rule that we built on such steps called 22 of 50 published cases of selective deposition rightly (44%), where always saying “no selectivity” gets 25."], "members": [{"member": "Hf(MeCp)₂Me(OMe) [methoxo(methyl)bis(methylcyclopentadienyl)hafnium]", "note": "N–H* + Hf(MeCp)₂Me(OMe) → N–Hf(MeCp)₂(OMe)* + CH₄. In r²SCAN+rVV10 that rate is 10^-6.8 s⁻¹. The bound molecule comes within 2.5 Å of its periodic image, so its energy includes that contact.", "r²SCAN+rVV10": 2.06, "rev-vdW-DF2": 2.12, "optB88-vdW": 1.87, "HSE06-D3(BJ)": 1.98, "ωB97M-V": 2.06}, {"member": "Hf(NEtMe)₄ [tetrakis(ethylmethylamido)hafnium]", "note": "N–H* + Hf(NEtMe)₄ → N–Hf(NEtMe)₃* + HNEtMe. In r²SCAN+rVV10 that rate is 10^1.3 s⁻¹. The bound molecule comes within 3.0 Å of its periodic image, so its energy includes that contact.", "r²SCAN+rVV10": 1.22, "rev-vdW-DF2": 1.34, "optB88-vdW": 1.01, "HSE06-D3(BJ)": 1.15, "ωB97M-V": 1.16}, {"member": "HfCl₄ [hafnium tetrachloride]", "note": "N–H* + HfCl₄ → N–HfCl₃* + HCl. Its saddle is very loose, or another motion's. In r²SCAN+rVV10 its products lie 0.34 eV above that top, which can matter more to its rate. In r²SCAN+rVV10 that rate is 10^0.5 s⁻¹.", "r²SCAN+rVV10": 1.3, "rev-vdW-DF2": 1.18, "optB88-vdW": 1.2, "HSE06-D3(BJ)": 1.26, "ωB97M-V": 1.37}, {"member": "HfCp(NMe₂)₃ [(cyclopentadienyl)tris(dimethylamido)hafnium]", "note": "N–H* + HfCp(NMe₂)₃ → N–Hf(C₅H₅)(NMe₂)₂* + HNMe₂. In r²SCAN+rVV10 that rate is 10^-2.7 s⁻¹.", "r²SCAN+rVV10": 1.63, "rev-vdW-DF2": 1.77, "optB88-vdW": 1.53, "HSE06-D3(BJ)": 1.62, "ωB97M-V": 1.61}, {"member": "Mo(CO)₆ [hexacarbonylmolybdenum]", "note": "Mo(CO)₆ → Mo(CO)₅* + CO. In r²SCAN+rVV10 that rate is 10^-9.1 s⁻¹.", "r²SCAN+rVV10": 2.3, "rev-vdW-DF2": 2.33, "optB88-vdW": 2.14, "HSE06-D3(BJ)": 2.24, "ωB97M-V": 2.32}, {"member": "MoOCl₄ [tetrachlorooxomolybdenum]", "note": "MoOCl₄ → MoCl₄* + O*. In r²SCAN+rVV10 that rate is 10^4.1 s⁻¹. In r²SCAN+rVV10 the bound molecule closes the slab's gap, so part of an electron has probably moved between them, and the binding may depend more than usual on the cell and the functional. D3's coefficients for Mo switch near these structures, by a step of about 0.09 eV for each such atom, so HSE06-D3(BJ)'s values are less sure.", "r²SCAN+rVV10": 0.93, "rev-vdW-DF2": 1.0, "optB88-vdW": 0.93, "HSE06-D3(BJ)": 0.92}, {"member": "MoO₂Cl₂ [dichlorodioxomolybdenum]", "note": "MoO₂Cl₂ → MoOCl₂* + O*. Its top is the highest structure on the lowest way through all that DFT's search calculated, and may be no true saddle. In r²SCAN+rVV10 that rate is 10^3.5 s⁻¹. D3's coefficients for Mo switch near these structures, by a step of about 0.11 eV for each such atom, so HSE06-D3(BJ)'s values are less sure.", "r²SCAN+rVV10": 0.99, "rev-vdW-DF2": 1.07, "optB88-vdW": 0.97, "HSE06-D3(BJ)": 0.96}, {"member": "Ru(dmbd)(CO)₃ [tricarbonyl(2,3-dimethylbutadiene)ruthenium]", "note": "Ru(dmbd)(CO)₃ → Ru(dmbd)(CO)₂* + CO. Another reaction is quicker, but mostly turns back (N–H* + Ru(dmbd)(CO)₃ → N–Ru(CO)₃(dmbd·H)*). In r²SCAN+rVV10 that rate is 10^-11.4 s⁻¹. D3's coefficients for Ru switch near these structures, by a step of about 0.09 eV for each such atom, so HSE06-D3(BJ)'s values are less sure.", "r²SCAN+rVV10": 2.53, "rev-vdW-DF2": 2.56, "optB88-vdW": 2.28, "HSE06-D3(BJ)": 2.5, "ωB97M-V": 2.44}, {"member": "Ru(tmm)(CO)₃ [tricarbonyl(trimethylenemethane)ruthenium]", "note": "Ru(tmm)(CO)₃ → Ru(tmm)(CO)₂* + CO. Another reaction is quicker, but mostly turns back (N–H* + Ru(tmm)(CO)₃ → N–Ru(CO)₃(tmm·H)*). In r²SCAN+rVV10 that rate is 10^-12.3 s⁻¹.", "r²SCAN+rVV10": 2.63, "rev-vdW-DF2": 2.63, "optB88-vdW": 2.41, "HSE06-D3(BJ)": 2.62, "ωB97M-V": 2.54}, {"member": "RuCp₂ [bis(cyclopentadienyl)ruthenium]", "note": "N–H* + RuCp₂ → N–Ru(C₅H₅)* + CpH. A stretch of its way has no located saddle, and a higher one may lie there. Its rate, and any one energy for its whole equation, let the by-product leave as the product takes its settled form, which has more bonds to the face. No barrier to that was searched for, so the rate is an upper limit. In r²SCAN+rVV10 that rate is 10^-14.5 s⁻¹.", "r²SCAN+rVV10": 2.86, "rev-vdW-DF2": 2.8, "optB88-vdW": 2.6, "HSE06-D3(BJ)": 2.99, "ωB97M-V": 3.29}, {"member": "RuO₄ [ruthenium tetroxide]", "note": "Si–H* + RuO₄ → Si–(RuO₄·H)*. Another proposed path, which might be lower, came to nothing in DFT. In r²SCAN+rVV10 that rate is 10^4.3 s⁻¹. In r²SCAN+rVV10 both the bound molecule and the face have gained spin, so an electron has probably moved between them, and the binding includes that. The search for poses also met a reacted state (RuO₄ → Ru* + O* + O* + O* + O*) at about -8.2 eV in r²SCAN+rVV10, below the bound molecule and every product on the surface that is given. No path to it is given, so the molecule may be held more firmly than these values and rates suggest. D3's coefficients for Ru switch near these structures, by a step of about 0.11 eV for each such atom, so HSE06-D3(BJ)'s values are less sure.", "r²SCAN+rVV10": 0.91, "rev-vdW-DF2": 0.91, "optB88-vdW": 0.91, "HSE06-D3(BJ)": 0.91}]}]}